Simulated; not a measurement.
{"formula": "KSrVO4", "space_group": "Pnma", "property": "effective masses", "method": {"name": "r²SCAN without spin–orbit coupling or phonons, as the bare bands' conductivity masses, averaged over each edge's carriers at 300 K", "program": "The DFT code and BoltzTraP2 26.3.1"}, "notes": ["A carrier's mass is the harmonic mean over directions.", "The distance to the next band is the least at one k-point, among the states within 0.1 eV of the edge.", "Coordinates of k are in the reciprocal axes of the conventional cell.", "The remaining notes are on the crystal's structure and ground state.", "In a chromate or an alkali metal's vanadate, the gap in r²SCAN can be too wide, as four were by 15 to 23% in our tests."], "caution": "Some of these results are doubtful; see the notes after them.", "structure": {"cell": {"a": 7.437, "b": 5.815, "c": 9.974}, "sites": [["K", "4c", 0.1531, 0.25, 0.0782], ["Sr", "4c", -0.0007, 0.25, 0.699], ["V", "4c", 0.2234, 0.25, 0.4168], ["O", "4c", 0.3173, 0.25, 0.5742], ["O", "4c", 0.4977, 0.25, 0.0636], ["O", "8d", 0.213, 0.5076, 0.831]], "relaxed_in": "r²SCAN", "starting_structure": "a measured one from the Crystallography Open Database"}, "values": {"electron_mass_mₑ": 14, "electron_masses_by_direction_mₑ": {"along b": 12, "along a": 13, "along c": 18}, "electron_density_of_states_mass_mₑ": 17, "effective_density_of_conduction_states_at_300_K_per_cm3": 1.7e+21, "conduction_bottom_at": "near k = (0, 0.14, 0)", "distance_to_the_next_conduction_band_eV": 0.0, "hole_mass_mₑ": 2.8, "hole_masses_by_direction_mₑ": {"along b": 1.9, "along c": 2.1, "along a": 10}, "hole_density_of_states_mass_mₑ": 4.6, "effective_density_of_valence_states_at_300_K_per_cm3": 2.5e+20, "valence_top_at": "near k = (0.17, 0, 0)", "distance_to_the_next_valence_band_eV": 0.0}, "ground_state": {"method": "r²SCAN", "program": "dft", "energy_above_hull_meV_per_atom": 0, "magnetic_order": "none"}, "notes_on_the_results": {"notes": ["The conduction band comes within 0.02 eV of its bottom at a point near k = (0.17, 0, 0) too."], "on_the_method": {"known_error": "We have no test on bands as narrow as its electrons', whose masses depend strongly on the functional, and whose real carriers often hop as small polarons, while in our tests the holes' masses of nine semiconductors were 13% off HSE06's."}}, "run_times": {"this_property": ["r²SCAN single point with band energies, 5 runs (28 atoms, 24 k-points): from 12 s (bands at 30 k-points) to 42 s (bands at 320 k-points) on 16 vCPUs (AMD EPYC), summing to 2.6 min.", "r²SCAN single point with band energies (28 atoms, 24 k-points, bands at 2 k-points): 15 s on 4 vCPUs (AMD EPYC).", "BoltzTraP2, band interpolation and Boltzmann transport (28 atoms, 17 bands, 437 irreducible k-points): 4 s on 4 vCPUs (AMD EPYC).", "Together these used 43 vCPU-minutes."]}}